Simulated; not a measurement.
{"what": "The least recoil energy that knocks F off a surface, as in sputtering and in the ion step of plasma atomic layer etching", "surface": "a rearranged form of fluorinated wurtzite ZnO(10-10), with F", "kick": "It's given to the F atom, 50° from the outward normal, towards one azimuth that was drawn at random from those with no atom straight ahead.", "series": "Other records change the material, its ending, the modifier, its coverage, the kicked atoms or the angle.", "method": "Born–Oppenheimer molecular dynamics in plane-wave PAW DFT, with r²SCAN in VASP, a cutoff of 400 eV and no dipole correction. It has Γ alone, Gaussian smearing of 0.08 eV, whose free energy it follows, and the PAW files F, O and Zn.", "search": "The kicked atoms are given one common velocity, and the rest start still, at 0 K. Velocity Verlet moves them on VASP's forces, with no thermostat and a time step that keeps each move under about 0.1 Å. As bonds stretch, the electrons are solved again from spin-polarised starts, and a lower state is taken. A trial near the threshold then goes back to about where that state became the lower. The energy that it still gains is added to the outward motion of the kicked atoms and their ligands. A trial ends once the leading atom has turned back, or has come clear, with whatever it carries, by 2.5 Å more than the covalent radii's sum and at least 4 Å, or by 0.8 Å less once it's over the whole slab and pulled by under 0.2 eV/Å. One that does neither in 1.6 ps or 700 steps, or that nears the slab's next image, counts as not leaving. One that is clear counts as leaving if it has energy to spare. That is its kinetic energy along the normal, less the binding that remains and the numerical drift of the total energy, of which a hot molecule, or one with atoms that weren't kicked, is charged only its rise's share. The binding comes from the slab and the fragment calculated apart, each neutral and as it stands. Kicks are tried until one that takes it off and one that doesn't lie within 6%. That assumes that a stronger kick never does less, which can fail where the atom runs into others or can take them with it. Where that seemed likely, a weaker kick was tried too.", "limits": "This is one site and one direction, and counts only the first flight. What leaves is taken to be neutral, and the electrons stay in their lowest state that was found. Their total spin is free to change, which a real flight may be too quick for, and would then cost more. There are no vibrations, which would spread the threshold, and no spin–orbit coupling, which would lower it for a heavy open-shell atom. It isn't the ion energy at which sputtering begins, since an ion passes on only part of its energy, and that has to be turned outwards.", "check_against_measurements": "Three thresholds in r²SCAN were checked against electron-beam damage. A threshold's largest part is the energy to free an atom, which was checked by 24 elements' cohesive energies, without zero-point or spin–orbit terms. In r²SCAN those are a mean of 0.36 eV (6%) off, and the differences between elements 0.51 eV (25%), of which 94% have the right sign. The three thresholds meet the marks that were set beforehand, and those differences miss theirs, of 20%. Neither check has a surface of this sort, so it's unchecked.", "slab": "Zn₆₄F₃₂O₄₈, over 134 Å². The slab was cut from the bulk crystal, with 4 bilayers, of which the lowest 2 are held. Some of the top layer's O were each exchanged for two F, at places that were sought with the learned potential PET-MAD and ranked in r²SCAN+rVV10. That layer is an oxyfluoride, with about a quarter of the F below the surface. Its back has the same ending, which is held too. All that, and any count in its name, describes the surface as it was first made. A further search with nothing added, on learned potentials and then in DFT, found a rearranged form, which is the start here. Its energy against the first, in eV a cell, is -0.33 in r²SCAN+rVV10, +0.17 in RPBE and -0.14 in rev-vdW-DF2. Back bonds broken: 8 Zn–F and 6 Zn–O. New ones: 7 Zn–O and 8 Zn–F. A real surface needn't have this form. Its lattice is r²SCAN+rVV10's, from our DFT code. Its free atoms were relaxed in r²SCAN in VASP, to a largest force of 0.04 eV/Å.", "threshold_in_r²SCAN": {"eV": 9.51, "between_eV": [9.391, 9.908], "found": "where the spare energy vanishes, by interpolation", "the_F_leaves_just_above_it_as": "F", "ratio_to_the_frozen_removal_energy": 1.71, "note": "After a kick of 9.391 eV, F comes clear, but too slowly along the normal to get away. It then still has 3.2 eV of sideways motion, and wasn't followed further, so it might bounce off, and a kick under this threshold remove it in the end."}, "the_kicked_atoms": {"about": "In r²SCAN, before the kick. Bonds are judged by distance, up to 1.25 times the covalent radii's sum, but none is counted between a compound's cations, and only one for an H on a non-metal. Bader's charges scatter by about 0.1 e between like atoms.", "kicked_mass_Da": 19.0, "depth_of_the_F_under_the_highest_atom_Å": 0.0, "bonds_to_the_rest_Å": {"F–Zn": [1.94, 1.95]}, "Bader_charges_e": {"the_kicked_F": -0.74, "mean_of_the_atoms_that_hold_it": {"Zn": 1.42}}, "the_slab's_gap_on_these_k_points_eV": 1.81}, "frozen_removal_energy": {"about": "The energy to take the kicked atoms far away with every atom frozen, theirs and the slab's, as single points on the r²SCAN structure. The slab and the free atoms are each neutral, and each the lowest that a few starting spins led to. The other methods start from r²SCAN's electronic states, and only rVV10 has long-range dispersion. Nothing relaxes, so it's more than a desorption energy.", "eV": {"r²SCAN": 5.56, "r²SCAN+rVV10": 5.59, "PBEsol": 5.54, "RPBE": 4.99, "HSE06": 5.47}, "the_methods": "agree that it costs energy", "spread_eV": 0.61, "spread_%_of_r²SCAN's": 11.0, "moments_in_r²SCAN_μB": {"free F": 1, "the slab that is left": 0.99}}, "trials_in_r²SCAN": [{"kick_eV": 9.391, "outcome": "F comes clear, but would fall back", "after_fs": 74, "steps_calculated": 60, "highest_rise_Å": 2.67, "kinetic_energy_along_the_normal_eV": 0.53, "binding_that_remains_eV": 0.63, "spare_eV": -0.05, "gained_by_changes_of_spin_state_eV": 0.03, "drift_of_the_total_energy_%_of_the_kick": -0.5}, {"kick_eV": 9.908, "outcome": "F leaves", "after_fs": 68, "steps_calculated": 58, "highest_rise_Å": 2.68, "kinetic_energy_along_the_normal_eV": 0.73, "binding_that_remains_eV": 0.64, "spare_eV": 0.17, "gained_by_changes_of_spin_state_eV": 0.03, "drift_of_the_total_energy_%_of_the_kick": -0.8}, {"kick_eV": 10.91, "outcome": "F leaves", "after_fs": 60, "steps_calculated": 56, "highest_rise_Å": 2.71, "kinetic_energy_along_the_normal_eV": 1.15, "binding_that_remains_eV": 0.65, "spare_eV": 0.54, "gained_by_changes_of_spin_state_eV": 0.03, "drift_of_the_total_energy_%_of_the_kick": -0.4}, {"kick_eV": 12.57, "outcome": "F leaves", "after_fs": 56, "steps_calculated": 58, "highest_rise_Å": 2.91, "kinetic_energy_along_the_normal_eV": 1.8, "binding_that_remains_eV": 0.6, "spare_eV": 1.26, "gained_by_changes_of_spin_state_eV": 0.04, "drift_of_the_total_energy_%_of_the_kick": -0.5}], "the_slowest_flight_that_left": {"about": "In r²SCAN, after the kick of 9.908 eV. The rise, the kinetic energy and the pull are along the normal, for the centre of mass of the kicked atoms with any ligands that hung on them, less any that have broken away. Their moment is that within the PAW spheres, which hold only part of it.", "columns": ["fs", "rise_Å", "kinetic_energy_eV", "the_cell's_potential_energy_eV", "pull_back_eV_per_Å", "moment_μB"], "rows": [[8.25, 0.51, 3.34, 1.2, 2.34, 0.0], [18.36, 1.04, 2.04, 3.02, 2.24, 0.0], [29.91, 1.5, 1.31, 4.22, 0.97, 0.28], [45.18, 2.01, 0.97, 4.74, 0.5, 0.43], [62.55, 2.53, 0.77, 4.98, 0.27, 0.51]], "hardest_pull_eV_per_Å": 2.59, "at_a_rise_of_Å": 0.78, "as_F_comes_clear": {"angle_from_the_normal_deg": 65, "kinetic_energy_of_its_sideways_motion_eV": 3.5, "kinetic_energy_of_the_slab_eV": 0.57, "largest_move_of_an_atom_of_the_slab_Å": 0.65}}, "least_energy_of_a_particle_that_could_give_the_kick": {"about": "By the kinematics of one elastic head-on collision, from the r²SCAN threshold. They hold only for one direct hit from behind the atom, as by an electron that has crossed a thin foil, and aren't thresholds for a plasma's ions.", "an_ion_eV": {"He": 16.5, "Ne": 9.52, "Ar": 10.9, "Kr": 15.8, "Xe": 21.5}, "an_electron_keV": 76.6}, "tests_of_the_method": {"The frozen removal energy in r²SCAN on a shifted 2×2 mesh": {"eV": 5.73, "difference_eV": 0.17, "difference_%": 3.0}}, "structure": {"about": "In Å, with atoms counted from 0.", "cell": [[12.903, 0.0, 0.0], [0.0, 10.392, 0.0], [0.0, 0.0, 26.8]], "symbols": ["F", "F", "F", "F", "F", "F", "F", "F", "Zn", "Zn", "Zn", "Zn", "Zn", "Zn", "Zn", "Zn", "O", "O", "O", "O", "F", "F", "F", "F", "O", "O", "O", "O", "Zn", "Zn", "Zn", "Zn", "Zn", "Zn", "Zn", "Zn", "F", "F", "F", "F", "Zn", "Zn", "Zn", "Zn", "O", "O", "O", "O", "O", "O", "O", "O", "Zn", "Zn", "Zn", "Zn", "Zn", "Zn", "Zn", "Zn", "Zn", "Zn", "Zn", "Zn", "O", "O", "O", "O", "O", "O", "O", "O", "O", "O", "O", "O", "O", "O", "O", "O", "Zn", "Zn", "Zn", "Zn", "Zn", "Zn", "Zn", "Zn", "Zn", "Zn", "Zn", "Zn", "O", "O", "O", "O", "O", "O", "O", "O", "Zn", "Zn", "Zn", "Zn", "F", "F", "F", "Zn", "Zn", "Zn", "Zn", "Zn", "Zn", "Zn", "Zn", "O", "O", "Zn", "Zn", "Zn", "Zn", "Zn", "Zn", "Zn", "Zn", "O", "F", "F", "F", "F", "F", "F", "O", "F", "O", "F", "O", "F", "F", "F", "O", "F", "F", "O"], "positions": [[0.228, 5.084, 2.0], [0.231, 10.291, 2.0], [6.679, 10.28, 2.001], [6.679, 5.086, 2.002], [3.348, 4.795, 2.56], [3.35, 9.99, 2.565], [9.8, 4.792, 2.568], [9.803, 9.985, 2.575], [11.598, 0.092, 3.164], [5.142, 5.278, 3.165], [5.143, 0.086, 3.165], [11.596, 5.282, 3.166], [1.609, 5.006, 3.352], [1.609, 10.204, 3.354], [8.059, 5.004, 3.354], [8.057, 10.197, 3.355], [4.894, 1.881, 3.752], [11.345, 1.885, 3.753], [4.891, 7.072, 3.755], [11.343, 7.074, 3.755], [8.106, 1.809, 3.923], [8.105, 7.008, 3.924], [1.655, 7.01, 3.924], [1.657, 1.815, 3.924], [0.065, 9.74, 4.562], [6.515, 4.541, 4.564], [6.512, 9.736, 4.564], [0.067, 4.546, 4.565], [12.815, 7.821, 4.645], [6.362, 7.818, 4.645], [6.365, 2.623, 4.646], [12.816, 2.628, 4.646], [3.392, 7.582, 4.68], [9.842, 7.583, 4.68], [9.843, 2.387, 4.68], [3.394, 2.386, 4.68], [2.96, 4.326, 4.984], [2.952, 9.521, 4.988], [9.396, 4.321, 4.989], [9.393, 9.515, 4.994], [0.011, 10.362, 6.412], [6.464, 5.165, 6.413], [6.462, 10.361, 6.413], [0.012, 5.168, 6.414], [0.014, 1.943, 6.505], [0.015, 7.14, 6.506], [6.466, 7.138, 6.506], [6.466, 1.941, 6.506], [9.68, 1.92, 6.573], [3.229, 1.921, 6.574], [3.228, 7.118, 6.574], [9.68, 7.115, 6.574], [3.212, 5.186, 6.766], [9.664, 5.185, 6.766], [3.213, 10.382, 6.767], [9.664, 10.382, 6.767], [1.595, 2.583, 7.441], [8.047, 7.78, 7.441], [8.046, 2.583, 7.441], [1.595, 7.781, 7.441], [11.326, 7.766, 7.447], [4.876, 7.765, 7.447], [4.875, 2.57, 7.447], [11.327, 2.569, 7.447], [11.336, 4.541, 7.481], [11.336, 9.738, 7.481], [4.884, 4.542, 7.481], [4.884, 9.737, 7.481], [1.552, 4.545, 7.519], [1.551, 9.742, 7.519], [8.002, 4.544, 7.52], [8.002, 9.741, 7.52], [8.008, 1.959, 9.364], [8.039, 7.165, 9.313], [1.623, 7.173, 9.37], [1.573, 1.948, 9.325], [4.833, 7.181, 9.369], [4.801, 1.895, 9.289], [11.303, 7.165, 9.316], [11.339, 1.948, 9.303], [11.297, 10.384, 9.358], [4.845, 10.299, 9.396], [11.309, 5.191, 9.338], [4.916, 5.208, 9.359], [1.61, 5.198, 9.371], [8.04, 5.191, 9.406], [7.971, 10.375, 9.393], [1.602, 10.371, 9.398], [9.668, 7.86, 10.129], [3.227, 7.73, 10.398], [9.679, 2.581, 10.117], [3.215, 2.616, 10.139], [9.698, 4.523, 10.24], [3.25, 4.572, 10.286], [3.206, 9.713, 10.325], [9.653, 9.807, 10.306], [6.437, 9.776, 10.42], [0.008, 4.47, 10.222], [6.452, 4.491, 10.318], [-0.023, 9.773, 10.357], [0.0, 2.496, 10.408], [6.466, 7.787, 10.373], [6.371, 2.56, 10.279], [-0.008, 7.793, 10.314], [9.629, 6.955, 11.88], [10.309, 1.947, 11.898], [2.822, 1.758, 11.928], [3.426, 10.256, 12.199], [9.684, 4.893, 12.175], [9.577, 10.438, 12.183], [3.419, 5.194, 12.159], [12.801, 0.087, 12.172], [6.444, -0.052, 12.373], [6.452, 5.029, 12.273], [12.879, 5.116, 12.012], [0.045, 2.0, 12.331], [-0.064, 7.07, 12.108], [7.99, 7.27, 13.503], [8.162, 2.787, 13.881], [1.507, 7.582, 13.177], [1.525, 2.472, 13.553], [11.564, 2.881, 13.633], [5.056, 7.717, 13.25], [4.854, 2.762, 13.759], [11.485, 6.854, 13.645], [6.536, 6.995, 12.115], [5.521, 1.858, 11.975], [6.4, 7.35, 14.666], [6.486, 2.164, 14.6], [7.961, 1.284, 12.43], [9.91, 2.291, 14.488], [8.158, 9.241, 12.957], [11.355, 4.801, 13.143], [11.207, 9.734, 12.991], [4.881, 9.634, 13.163], [3.181, 2.124, 14.456], [3.221, 7.162, 12.373], [13.156, 7.325, 14.639], [1.668, 4.439, 12.887], [9.734, 7.126, 14.387], [8.098, 4.497, 13.096], [1.579, 9.652, 12.957], [0.146, 2.753, 14.89], [4.837, 4.522, 13.15]], "held_atoms": [0, 1, 2, 3, 4, 5, 6, 7, 8, 9, 10, 11, 12, 13, 14, 15, 16, 17, 18, 19, 20, 21, 22, 23, 24, 25, 26, 27, 28, 29, 30, 31, 32, 33, 34, 35, 36, 37, 38, 39, 40, 41, 42, 43, 44, 45, 46, 47, 48, 49, 50, 51, 52, 53, 54, 55, 56, 57, 58, 59, 60, 61, 62, 63, 64, 65, 66, 67, 68, 69, 70, 71], "kicked_atoms": [142], "direction_of_the_kick": [0.739, 0.201, 0.643], "moves_of_over_0.2_Å_by_the_end_of_the_trial_at_9.908_eV": {"O 115": [0.08, -0.11, 0.63], "Zn 120": [0.14, 0.09, 0.24], "F 135": [0.05, -0.33, -0.1], "F 142": [4.29, 1.12, 2.68]}}, "run_times": ["r²SCAN relaxation in VASP (144 atoms): 1,001 s on 32 vCPUs (Intel Xeon).", "single point in VASP (r²SCAN), 8 runs (143 to 144 atoms): 192 to 1,204 s each on 32 vCPUs (AMD EPYC, Intel Xeon).", "single points of a free atom or molecule in VASP, in several spin states (r²SCAN) (1 atoms): 45 s on 16 vCPUs (AMD EPYC).", "a leg of a r²SCAN trajectory in VASP, 20 runs (144 atoms): 3,278 to 11,710 s each on 32 vCPUs (AMD EPYC, Intel Xeon).", "single points in VASP (r²SCAN, r²SCAN+rVV10, PBEsol, RPBE), 2 runs (143 to 144 atoms): 382 to 890 s each on 32 vCPUs (AMD EPYC).", "single points of a free atom or molecule in VASP, in several spin states (r²SCAN, r²SCAN+rVV10, PBEsol, RPBE) (1 atoms): 59 s on 16 vCPUs (AMD EPYC).", "r²SCAN single point in VASP, with Bader's charges by critic2 (144 atoms): 342 s on 32 vCPUs (AMD EPYC).", "single points in VASP (r²SCAN, HSE06), 2 runs (143 to 144 atoms): 1,824 to 3,410 s each on 32 vCPUs (AMD EPYC).", "single points of a free atom or molecule in VASP, in several spin states (r²SCAN, HSE06) (1 atoms): 47 s on 16 vCPUs (AMD EPYC)."]}